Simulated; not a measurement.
{"formula": "CeAuN", "space_group": "P4/nmm", "property": "orbital make-up of the electronic states", "method": {"name": "r²SCAN, with Löwdin's projections of the states", "program": "our DFT code", "known_error": "In our tests on 61 crystals, our DFT code and VASP agreed within 0.05 eV on a centre and 1 point on a share nine times in ten, but another choice of orbitals often changes a share by 10 to 60% of itself, and typically moves a centre by 0.1 eV, or by 0.3 for an early metal's d and 0.7 for a metal's p."}, "notes": ["Our DFT code projects the states on free atoms' orbitals, made orthogonal by Löwdin's method, and our own script averages over energy, so counts and shares are approximate.", "A shell's centre is the mean energy of the middle 80% of its filled states, over all its element's atoms, and its marks are the means around their 10% and 90% points. Its count includes its share of the bonds, so a formally empty shell has one too.", "What a shell has below the lowest energy that is counted, as in the 2s bands of N, O and F, is left out, so its count can be short.", "Energies are from the valence-band top, and states are counted down to −12 eV. A shell may have gaps between its marks, so its centre is a mean and needn't be a level. Weight in a distant band can pull a mark far out, and the centre too.", "The shares of the highest filled and the lowest empty state are means over any states that are degenerate with them. Those within 0.3 eV can differ, since a flatter band nearby can outweigh that state.", "The d shell of Ce is wide enough to take in part of the neighbours' states, so its weight in the filled states can be too high.", "These states are calculated without spin–orbit coupling, which would split Au 5d and Ce 4f."], "caution": "Some of these results are doubtful; see the notes after them.", "structure": {"origin_choice": 2, "cell": {"a": 3.949, "c": 7.293}, "sites": [["Ce", "2c", 0.25, 0.25, 0.1534], ["Au", "2c", 0.25, 0.25, 0.5812], ["N", "2a", 0.75, 0.25, 0]], "relaxed_in": "r²SCAN", "starting_structure": "a calculated one, made by putting other elements into a structure from the Materials Project or the Crystallography Open Database and relaxing it with the learned potential PET-OMat"}, "values": {"filled_shells": {"Ce 5d": {"electrons_per_atom": 1.9, "centre_eV": -3.18, "lower_mark_eV": -6.5, "upper_mark_eV": -1.4}, "Ce 4f": {"electrons_per_atom": 0.9, "centre_eV": -1.69, "lower_mark_eV": -3.2, "upper_mark_eV": -0.4}, "Au 5d": {"electrons_per_atom": 9.7, "centre_eV": -3.63, "lower_mark_eV": -4.6, "upper_mark_eV": -2.5}, "N 2p": {"electrons_per_atom": 3.6, "centre_eV": -2.55, "lower_mark_eV": -3.7, "upper_mark_eV": -1.3}}, "shares_within_0.3_eV_of_the_valence_band_top_percent": {"Ce 4f": 37, "N 2p": 8, "Ce 5d": 7, "Au 5d": 5, "the rest": 42}, "shares_within_0.3_eV_of_the_conduction_band_bottom_percent": {"Ce 4f": 40, "Ce 5d": 34, "N 2p": 2, "Au 5d": 1, "the rest": 23}, "shares_of_the_highest_filled_state_percent": {"Ce 4f": 53, "N 2p": 6, "the rest": 42}, "shares_of_the_lowest_empty_state_percent": {"Ce 5d": 40, "Ce 4f": 19, "Au 5d": 1, "the rest": 40}}, "ground_state": {"method": "r²SCAN", "program": "our DFT code", "energy_above_hull_meV_per_atom": 4, "magnetic_order": "none"}, "notes_on_the_results": {"notes": ["The rest of the states lies in shells that aren't named, such as most elements' outer s, or in no orbital, as between the atoms. At the valence-band top and lowest empty state it is so large that the named shells are a poor description. Most metals' empty p shells aren't projected on, so their neighbours' counts and shares take in part of that weight.", "The remaining notes are on the crystal's structure and ground state.", "In r²SCAN, a gap as narrow as this crystal's is often half the real one, or less."]}, "run_times": {"this_property": ["Our DFT code, r²SCAN single point with density of states (6 atoms, 256 k-points, 1,568-point k-mesh for the density of states): 45 s on 4 vCPUs (Intel Xeon)."]}}